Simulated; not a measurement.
{"material": "amorphous Si₆₄C₂₀H₈N₈ at 2.580 g/cm³", "nominal_atomic_percent": {"C": 20.0, "H": 8.0, "N": 8.0, "Si": 64.0}, "how_its_cells_were_made": "Learned potentials (NEPs) cooled 6 melts of about 106 atoms (starting temperature 3100 to 3600 K) at 6.9 to 28 K/ps, at the stated density. Of several coolings of each, the amorphous one of lowest energy was annealed by the learned potential PET-MAD. The amorphous ones were 1 from NEP89 and 3 from the NEP fitted to PBEsol. VASP, in r²SCAN+rVV10 without spin, then relaxed each glass's atoms at 0 K. Springs hindered gas molecules from forming while it was hot. The density is an input. So fast a quench leaves far more dangling bonds than a real film has, and the composition may really crystallise or unmix.", "cell": "Number 3 of 4. One cell's values scatter about the glass's.", "atoms_in_the_cell": {"C": 21, "H": 8, "N": 8, "Si": 66}, "structure": {"method": "A learned potential's quench, last relaxed in r²SCAN+rVV10 by our DFT code.", "cubic_cell_side_angstrom": 11.273, "positions_angstrom": {"C": [[11.19, 10.04, 10.0], [2.02, 0.89, 11.06], [4.75, 0.64, 3.36], [2.18, 8.96, 11.21], [5.28, 8.38, 9.82], [2.37, 10.03, 3.45], [5.1, 9.0, 4.49], [1.11, 8.22, 7.98], [6.33, 9.97, 7.28], [0.04, 5.18, 4.0], [8.96, 8.71, 2.22], [9.67, 1.33, 3.53], [3.26, 10.4, 8.86], [2.36, 7.3, 5.02], [0.04, 10.61, 1.79], [8.32, 0.26, 1.27], [6.7, 6.91, 2.95], [7.4, 10.93, 4.37], [4.13, 8.02, 1.68], [1.06, 7.59, 2.24], [8.21, 8.42, 5.18]], "H": [[3.94, 6.95, 1.53], [7.47, 2.87, 7.71], [8.03, 0.79, 7.0], [3.51, 4.51, 5.17], [3.56, 10.91, 5.67], [10.57, 1.78, 0.87], [2.46, 5.88, 7.49], [10.3, 4.72, 10.21]], "N": [[4.67, 1.61, 9.99], [5.69, 1.44, 6.08], [5.23, 6.26, 5.48], [3.87, 8.16, 7.05], [6.29, 9.75, 2.03], [4.41, 10.61, 0.37], [11.02, 8.83, 4.16], [2.61, 5.06, 2.66]], "Si": [[1.58, 6.25, 3.57], [4.11, 5.03, 9.95], [9.84, 9.36, 5.36], [7.02, 9.04, 10.35], [1.4, 8.96, 4.74], [7.01, 1.6, 1.36], [0.48, 3.69, 5.19], [0.55, 0.54, 6.63], [1.67, 9.39, 9.35], [10.76, 4.99, 2.06], [9.69, 11.0, 9.27], [10.49, 3.74, 7.34], [3.65, 0.27, 10.4], [10.79, 1.65, 8.37], [7.83, 4.25, 4.83], [2.1, 1.84, 1.47], [3.73, 2.21, 3.12], [8.36, 7.53, 3.53], [7.21, 3.35, 11.03], [5.56, 8.37, 2.78], [3.96, 10.5, 4.29], [1.91, 5.3, 10.69], [11.0, 7.15, 8.7], [8.5, 7.92, 0.51], [0.41, 9.52, 6.77], [1.58, 4.15, 1.47], [10.01, 0.72, 1.77], [1.1, 7.33, 0.38], [1.64, 1.9, 9.45], [4.21, 7.68, 5.41], [10.54, 8.28, 10.64], [7.97, 9.47, 8.27], [7.85, 10.25, 2.55], [0.93, 10.64, 0.16], [6.33, 6.17, 6.83], [2.35, 7.28, 6.98], [8.78, 7.31, 8.32], [4.12, 8.89, 0.02], [2.47, 8.76, 2.05], [9.07, 0.27, 5.05], [5.65, 6.57, 9.11], [5.44, 4.7, 0.56], [7.23, 6.03, 1.35], [6.58, 0.62, 7.38], [4.68, 9.26, 8.18], [7.85, 11.14, 10.77], [0.12, 4.94, 9.19], [5.38, 11.21, 1.69], [9.57, 5.75, 4.4], [4.15, 2.04, 6.75], [2.64, 0.53, 7.71], [5.94, 5.55, 4.03], [10.84, 8.88, 2.46], [8.45, 6.86, 6.14], [3.85, 2.86, 9.01], [4.32, 4.44, 2.66], [7.75, 5.46, 9.4], [2.84, 3.18, 5.16], [1.25, 0.23, 2.95], [8.06, 4.17, 7.27], [6.26, 1.1, 4.4], [6.71, 9.53, 5.4], [6.42, 1.49, 9.66], [8.62, 4.1, 1.68], [11.27, 1.52, 4.49], [8.12, 2.45, 3.38]]}}, "density": {"method": "It's an input.", "g_per_cm3": 2.58}, "pressure": {"method": "The static pressure at that density, in r²SCAN+rVV10 by our DFT code.", "known_error": "It was within 1.5 GPa of VASP's in 19 films. It depends on the quench, and isn't a prediction of a deposited film's stress.", "gpa": -1.1}, "thermal_conductivity": {"method": "Calculated by the harmonic theory of Allen and Feldman, in r²SCAN+rVV10 without spin, by our plane-wave PAW DFT code. That relaxed the cell's atoms again at its volume, to 0.003 eV/Å, and found its force constants by perturbation theory, at 500 eV and the k-point (¼, ¼, ¼). They were interpolated to 4×4×4 wavevectors. The long-ranged forces of the Born charges are left out in this cell, where the filled and empty levels at that k-point, which may be a defect's, lie within 0.5 eV, and the levels there are smeared by 0.05 eV. A mode's diffusivity sums its couplings to the others by the heat flux, and we gave that sum's delta function a Gaussian's standard deviation of 1.4 meV, which is four spacings of the lower half of the modes. The modes have Bose–Einstein statistics, and the structure is frozen at every temperature. Anharmonicity, the long free paths of sound waves, any electrons' heat and a film's interfaces are left out.", "known_error": "It failed its check, and can read far too low. For 17 films of silicon nitride, silicon and carbon at room temperature, it gave a median 0.7 of the measured value, and 0.4 to 1.0 for eight in ten. It told them apart no better than one constant does. Hydrogenated silicon came out at a third of the measured value, and a bulk diamond-like carbon at under a tenth. Three carbon films read 0.8 to 1.5 at room temperature, and 0.4 to 0.9 at 100 K.", "cautions": ["Some of these results are doubtful; see the notes after them."], "at_300_k_w_per_m_k": 0.847, "along_x_y_and_z_at_300_k_w_per_m_k": [0.98, 0.705, 0.855], "by_temperature_w_per_m_k": {"100 K": 0.424, "150 K": 0.606, "200 K": 0.722, "250 K": 0.797, "300 K": 0.847, "400 K": 0.905, "500 K": 0.936, "600 K": 0.955}, "notes_on_the_results": {"cautions": ["In this cell, halving or doubling the Gaussian changes the value at 100 K by 18%."]}}, "notes_on_the_results": {"remarks": ["2 of the 6 melts ended with crystallites or stacked layers, and are left out."]}, "run_times": ["r²SCAN+rVV10 relaxation, perturbation theory and Allen–Feldman sums in our DFT code (103 atoms): 549 s on 16 vCPUs (AMD EPYC)."]}